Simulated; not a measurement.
{"formula": "Ir5CuGa6", "space_group": "P2/m", "property": "orbital make-up of the electronic states", "method": {"name": "r²SCAN, with Löwdin's projections of the states", "program": "our DFT code", "known_error": "In our tests on 61 crystals, our DFT code and VASP agreed within 0.05 eV on a centre and 1 point on a share nine times in ten, but another choice of orbitals often changes a share by 10 to 60% of itself, and typically moves a centre by 0.1 eV, or by 0.3 for an early metal's d and 0.7 for a metal's p."}, "notes": ["Our DFT code projects the states on free atoms' orbitals, made orthogonal by Löwdin's method, and our own script averages over energy, so counts and shares are approximate.", "A shell's centre is the mean energy of the middle 80% of its filled states, over all its element's atoms, and its marks are the means around their 10% and 90% points. Its count includes its share of the bonds, so a formally empty shell has one too.", "Energies are from the Fermi level, and states are counted down to −12 eV, or −17 for Ga 4s and Ga 4p. A shell may have gaps between its marks, so its centre is a mean and needn't be a level. Weight in a distant band can pull a mark far out, and the centre too.", "Densities of states are of both spins, and are converged to about 5%, except beside narrow peaks and in dips. Those at the Fermi level are averaged over about 0.1 eV, so beside a steep edge they take in its tail.", "The rest of the states lies in shells that aren't named, such as most elements' outer s, or in no orbital, as between the atoms. Most metals' empty p shells aren't projected on, so their neighbours' counts and shares take in part of that weight.", "These states are calculated without spin–orbit coupling, which would split Ir 5d."], "values": {"filled_shells": {"Ir 5d": {"electrons_per_atom": 8.1, "centre_eV": -3.18, "lower_mark_eV": -6.1, "upper_mark_eV": -1.2}, "Cu 3d": {"electrons_per_atom": 9.7, "centre_eV": -3.55, "lower_mark_eV": -4.8, "upper_mark_eV": -2.4}, "Ga 4s": {"electrons_per_atom": 1.0, "centre_eV": -8.25, "lower_mark_eV": -11.0, "upper_mark_eV": -4.2}, "Ga 4p": {"electrons_per_atom": 2.2, "centre_eV": -5.11, "lower_mark_eV": -9.4, "upper_mark_eV": -1.5}}, "states_at_the_fermi_level_per_eV_per_atom": 0.25, "mean_states_per_eV_per_atom_in_ranges_from_the_fermi_level": {"−1.5 to 0 eV": 0.46, "−0.3 to 0 eV": 0.27, "0 to 0.3 eV": 0.26, "0 to 1.5 eV": 0.3}, "shares_at_the_fermi_level_percent": {"Ir 5d": 53, "Ga 4p": 28, "Ga 4s": 5, "Cu 3d": 3, "the rest": 10}, "states_at_the_fermi_level_per_eV_per_atom_of_its_element": {"Ir 5d": 0.32, "Cu 3d": 0.095, "Ga 4s": 0.027, "Ga 4p": 0.14}}, "structure": {"cell": {"a": 4.43, "b": 5.735, "c": 6.666, "beta": 99.53}, "sites": [["Ir", "1a", 0, 0, 0], ["Ir", "2m", 0.3675, 0, 0.6861], ["Ir", "2n", 0.3074, 0.5, 0.6736], ["Cu", "1b", 0, 0.5, 0], ["Ga", "2j", 0.5, 0.2561, 0], ["Ga", "4o", 0.1669, 0.243, 0.342]], "relaxed_in": "r²SCAN", "starting_structure": "a calculated one from the Alexandria database"}, "ground_state": {"method": "r²SCAN", "program": "our DFT code", "energy_above_hull_meV_per_atom": 75, "magnetic_order": "none"}, "notes_on_the_results": {"notes": ["Within 1.5 eV of the Fermi level the density of states, per eV and atom and averaged over about 0.1 eV, is highest (0.93) at the lower end of that range. Within 1.5 eV of the Fermi level it is lowest (0.25) at +0.55 eV."]}, "run_times": {"this_property": ["Our DFT code, r²SCAN single point with density of states (12 atoms, 288 k-points, 1,800-point k-mesh for the density of states): 45 s on 16 vCPUs (AMD EPYC)."]}}